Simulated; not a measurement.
{"formula": "PbGdCuSe3", "space_group": "Cmcm", "property": "magnetic ordering temperature, exchange couplings and magnons", "method": {"name": "r²SCAN+rVV10 fit to collinear orders' energies, with a classical Monte Carlo", "program": "The DFT code and UppASD 6.0.2", "known_error": "Our tests had too few crystals with such spins to give its error."}, "notes": ["These values belong to the calculated collinear order, which may well not be the real one, and another order would have others.", "The couplings are from the energies of collinear orders, with the relaxed crystal held. 12 runs were made, in cells of up to 24 atoms. The k-meshes have 20 to 48 points.", "The Curie–Weiss temperature is much rougher than an ordering temperature, and can have the wrong sign where couplings compete.", "With the same couplings, quantum spins S would have mean-field and Curie–Weiss temperatures (S + 1)/S times as large as these classical ones.", "The model leaves out the spins' dipolar energy, which matters where they order at a few kelvin.", "The values leave out spin–orbit coupling.", "The remaining notes are on the crystal's structure and ground state.", "The gap in r²SCAN+rVV10 is typically 20 to 30% too narrow, by our tests.", "With spin–orbit coupling a gap in r²SCAN+rVV10 is usually too narrow, so it needn't be nearer the real one than the gap without.", "r²SCAN+rVV10 can choose the wrong magnetic order, or give one to a crystal that really has none."], "caution": "Some of these results are doubtful; see the notes after them.", "values": {"neel_temperature_K": null}, "structure": {"cell": {"a": 4.053, "b": 13.448, "c": 10.639}, "sites": [["Pb", "4c", 0, 0.2428, 0.25], ["Gd", "4a", 0, 0, 0], ["Cu", "4c", 0, 0.5308, 0.25], ["Se", "4c", 0, 0.9212, 0.25], ["Se", "8f", 0, 0.3581, 0.5688]], "relaxed_in": "r²SCAN+rVV10", "starting_structure": "a calculated one, made by putting other elements into a structure from the Materials Project or the Crystallography Open Database and relaxing it with the learned potential PET-OMat"}, "ground_state": {"method": "r²SCAN+rVV10", "program": "dft", "energy_above_hull_meV_per_atom": 2, "magnetic_order": "antiferromagnetic"}, "notes_on_the_results": {"notes": ["The fit is too poor for any of the figures below to be given as a value. Such a misfit comes from couplings of more than two spins, from orbitals that are filled differently in different orders, or from longer couplings than could be fitted.", "They are fitted to E = −Σ J e·e over pairs of unit vectors, so a positive J favours parallel spins. There are 4 couplings, out to 7.0 Å, which take in those of longer bonds. Of the couplings, 1 is too small to tell from none, and taken as none. The model lacks a coupling between spins two steps apart along a row of neighbours, at 8.1 Å, which no order in a merely doubled cell can show. The fit misses the energies by 0.11 meV per spin, where those energies span 0.80 meV per spin. The spins are Gd 7.0 μB, by the orders' net moments.", "The chief couplings in meV, each with the first atom's number of such neighbours and how their spins lie: Gd–Gd −0.16 (2 at 5.32 Å, opposed), −0.05 (4 at 6.69 Å, opposed), −0.07 (4 at 7.02 Å, parallel).", "All of one atom's couplings add up to: Gd +0.22 meV. In such a sum each counts as positive where it favours this order. In the model, parallel spins lie 0.52 meV per spin above this order, with the structure held.", "Cooled in UppASD, the model ends in another collinear order, 0.30 meV per spin below this order. That gain is 72.9% of the cooled state's energy. In that state the Gd–Gd pairs at 7.02 Å that are parallel in this order have a mean cosine of −1.00.", "In a classical Monte Carlo (UppASD) the cooled state orders at 2.5 K, against 3.2 K in mean field. That state isn't the collinear order that was calculated. The Curie–Weiss temperature is −3.2 K for these classical spins."]}, "run_times": {"this_property": ["r²SCAN+rVV10 single point, 2 runs (12 atoms, 48 k-points, spin-polarised): 37 to 41 s each on 4 vCPUs (Intel Xeon).", "r²SCAN+rVV10 single point, 10 runs (24 atoms, spin-polarised): from 19 s to 28 s (both of those: 20 k-points) on 16 vCPUs (Intel Xeon), summing to 3.9 min.", "UppASD, classical Heisenberg Monte Carlo temperature scan with the model's ground state (2 spins and 10 couplings per cell, supercells of some thousands of spins): 25 s on 16 vCPUs (AMD EPYC).", "Together these used 74 vCPU-minutes."]}}